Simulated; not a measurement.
{"material": "amorphous Sn₇₇Zr₂₃ oxide", "nominal_atomic_percent": {"O": 66.67, "Sn": 25.67, "Zr": 7.67}, "how_its_cells_were_made": "The learned potential PET-MAD-S 1.6 cooled 6 melts of about 102 atoms (starting temperature 3400 to 3700 K) at 75 to 230 K/ps, with its pressure corrected to DFT's, to 45% of their starting temperature, and then to 300 K in a few ps. VASP, in r²SCAN+rVV10 without spin, then relaxed each glass's atoms and volume at 0 K. Springs kept the hot anions from pairing. So fast a quench leaves more disorder than a real glass has, and the composition may really crystallise or unmix.", "cell": "Number 4 of 6. One cell's values scatter about the glass's.", "atoms_in_the_cell": {"O": 68, "Sn": 26, "Zr": 8}, "structure": {"method": "A learned potential's quench, last relaxed in r²SCAN+rVV10 by our DFT code.", "cubic_cell_side_angstrom": 10.832, "positions_angstrom": {"O": [[3.38, 0.49, 7.51], [5.76, 2.42, 10.41], [6.4, 10.32, 3.32], [5.46, 4.14, 5.15], [4.23, 2.1, 5.74], [8.67, 10.23, 9.48], [6.2, 8.43, 1.03], [10.11, 4.74, 2.51], [1.76, 5.49, 1.33], [5.85, 7.61, 3.35], [4.31, 5.18, 3.04], [4.75, 8.55, 8.08], [3.15, 7.84, 2.31], [7.17, 5.47, 3.45], [8.99, 6.84, 7.11], [1.37, 0.74, 4.54], [0.53, 6.4, 6.28], [8.29, 8.59, 4.58], [2.32, 3.42, 3.86], [0.5, 8.12, 1.01], [3.79, 7.02, 5.33], [10.54, 9.36, 6.52], [1.61, 6.23, 3.94], [9.04, 9.65, 1.04], [3.66, 7.61, 10.74], [1.67, 5.4, 9.33], [9.26, 0.19, 3.7], [1.28, 10.53, 1.84], [8.55, 1.48, 1.07], [5.01, 3.49, 8.03], [10.73, 3.47, 10.82], [8.53, 2.84, 3.4], [1.45, 2.72, 6.51], [9.0, 2.21, 9.14], [2.38, 9.89, 9.76], [2.79, 2.23, 1.02], [10.53, 3.65, 5.02], [9.0, 7.06, 1.41], [3.8, 1.23, 3.34], [9.74, 6.23, 9.76], [0.34, 8.47, 3.77], [6.38, 0.47, 1.07], [7.05, 1.33, 5.03], [5.97, 6.58, 6.43], [6.62, 1.28, 7.97], [2.34, 9.38, 6.02], [3.54, 9.64, 3.86], [0.05, 2.06, 2.64], [0.3, 0.37, 8.33], [7.54, 9.76, 7.07], [3.85, 4.45, 10.83], [2.18, 7.55, 7.96], [10.36, 4.29, 8.04], [5.7, 2.6, 2.46], [2.98, 4.86, 6.76], [8.1, 4.19, 0.51], [1.96, 2.6, 9.04], [5.81, 10.28, 9.71], [7.89, 4.04, 6.12], [5.21, 6.21, 8.9], [7.42, 7.69, 9.55], [9.73, 6.36, 4.19], [10.78, 8.43, 8.98], [3.94, 10.32, 1.14], [9.62, 1.4, 6.5], [5.21, 10.2, 5.83], [7.32, 4.68, 8.76], [5.8, 5.83, 0.67]], "Sn": [[2.31, 9.07, 0.68], [9.12, 4.25, 9.64], [5.46, 8.24, 9.99], [7.13, 10.08, 5.15], [5.46, 6.06, 4.53], [5.61, 4.37, 9.88], [9.84, 7.78, 5.53], [0.07, 2.34, 8.0], [3.9, 6.72, 7.36], [3.73, 6.05, 1.3], [2.37, 8.09, 4.38], [1.92, 1.49, 2.69], [4.31, 3.2, 3.83], [4.66, 1.47, 1.0], [9.34, 10.48, 7.64], [9.51, 3.15, 1.55], [0.35, 6.44, 8.3], [7.13, 6.73, 1.87], [3.36, 0.22, 5.32], [10.35, 1.66, 4.64], [3.22, 2.8, 7.46], [9.38, 8.22, 10.48], [7.25, 6.51, 7.91], [5.34, 10.51, 7.8], [10.34, 9.8, 2.46], [4.97, 9.22, 2.48]], "Zr": [[1.84, 3.99, 10.6], [6.48, 2.73, 6.49], [7.32, 1.26, 2.75], [0.2, 6.45, 2.4], [7.49, 0.91, 10.14], [1.62, 9.57, 8.0], [1.44, 4.68, 5.34], [8.77, 4.62, 4.43]]}}, "density": {"method": "The volume that VASP's r²SCAN+rVV10 gave after the learned potential's quench.", "known_error": "It was 4% from the measured density (root mean square) in 45 oxide glasses and dense films.", "g_per_cm3": 6.41}, "thermal_conductivity": {"method": "Calculated by the harmonic theory of Allen and Feldman, in r²SCAN+rVV10 without spin, by our plane-wave PAW DFT code. That relaxed the cell's atoms again at its volume, to 0.003 eV/Å, and found its force constants by perturbation theory, at 500 eV and Γ. They were interpolated to 4×4×4 wavevectors, with the long-ranged forces of the Born charges. A mode's diffusivity sums its couplings to the others by the heat flux, and we gave that sum's delta function a Gaussian's standard deviation of 1.1 meV, which is four spacings of the lower half of the modes. The modes have Bose–Einstein statistics, and the structure is frozen at every temperature. Anharmonicity, the long free paths of sound waves, any electrons' heat and a film's interfaces are left out.", "known_error": "It usually reads low, and it failed its check on films. For about 55 bulk oxide glasses at room temperature, it gave a median 0.8 of the measured value, and 0.65 to 1.1 for eight in ten. About a quarter of those were measured as diffusivities, which we multiplied by our own heat capacities. For 19 oxide and nitride films the median was 0.8 too, but that range was 0.5 to 1.6, and it predicted the changes between one laboratory's films no better than assuming none. In–Zn and In–Ga–Zn oxides read 0.45 to 0.75, and no oxide of Hf or Zr could be checked. Other temperatures are nearly unchecked, and the cold values can be much lower still, as Si₃N₄'s was at 100 K.", "at_300_k_w_per_m_k": 0.881, "along_x_y_and_z_at_300_k_w_per_m_k": [0.855, 0.871, 0.919], "by_temperature_w_per_m_k": {"100 K": 0.455, "150 K": 0.623, "200 K": 0.741, "250 K": 0.823, "300 K": 0.881, "400 K": 0.953, "500 K": 0.992, "600 K": 1.02}}, "dielectric_response": {"method": "Perturbation theory in r²SCAN+rVV10 by our DFT code, on a shifted 2×2×2 mesh, with the ions' part from the harmonic modes at Γ. One soft mode can dominate that part in a cell.", "known_error": "These weren't themselves checked against measurements. In 356 oxide cells both constants were a median 2% above those of a method in VASP, whose static constant erred by about 25% against measured oxides. That one was 1.6 to 1.8 times too high for five of nine films with much La or Zr, and only 0.4 to 0.6 of the four highest measured constants, those of Nb₂O₅, SrTa₂O₆, LaLuO₃ and a bismuth borate.", "electronic_dielectric_constant": 4.44, "static_dielectric_constant": 19.8, "mean_born_charges_e": {"O": -2.23, "Sn": 4.21, "Zr": 5.27}}, "notes_on_the_results": {"remarks": ["2 of the 6 melts showed Bragg peaks at first, and ended amorphous only when cooled again, faster."]}, "run_times": ["r²SCAN+rVV10 relaxation, perturbation theory with a field and Allen–Feldman sums in our DFT code (102 atoms): 584 s on 16 vCPUs (AMD EPYC)."]}